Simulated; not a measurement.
{"formula": "Sc4AuGa3", "space_group": "P4/mmm", "property": "Bader charges", "method": {"name": "r²SCAN, with Bader's analysis of the density", "program": "our DFT code", "known_error": "In our tests on over 100 crystals, our DFT code's and VASP's mean charges of an element differed by 0.01 e in the median, and by about 0.3 e at most, in perchlorates, where our DFT code's match a calculation with all the electrons."}, "notes": ["Sites are numbered by element in the order of the structure's list, and are given only where an element's atoms differ by 0.05 e or more.", "A Bader charge is not an oxidation state: in a salt it's usually smaller, and in an alloy it also counts how the atoms share the space.", "Our own script averages the atoms' charges, and gives any maximum of the density on a bond between two like atoms of a non-metal or metalloid to those atoms.", "Electrons between the atoms, as in an electride, count as an atom's unless the density has a maximum there.", "The values leave out spin–orbit coupling."], "values": {"mean_charges_e": {"Sc": 1.46, "Au": -1.73, "Ga": -1.37}, "charges_of_unlike_sites_e": {"Sc1": 1.54, "Sc2": 1.38}, "mean_basin_volumes_Å3": {"Sc": 11.9, "Au": 28.0, "Ga": 25.2}}, "structure": {"cell": {"a": 3.376, "c": 13.263}, "sites": [["Sc", "2g", 0, 0, 0.1267], ["Sc", "2g", 0, 0, 0.3761], ["Au", "1c", 0.5, 0.5, 0], ["Ga", "1d", 0.5, 0.5, 0.5], ["Ga", "2h", 0.5, 0.5, 0.2526]], "relaxed_in": "r²SCAN", "starting_structure": "a calculated one from the Alexandria database"}, "ground_state": {"method": "r²SCAN", "program": "our DFT code", "energy_above_hull_meV_per_atom": 40, "magnetic_order": "none"}, "run_times": {"this_property": ["Our DFT code, r²SCAN single point with Bader charges (8 atoms, 576 k-points): 22 s on 4 vCPUs (Intel Xeon)."]}}